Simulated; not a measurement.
{"formula": "Zr2Zn3Al", "space_group": "Pmm2", "property": "optical response and colour of a metal", "method": {"name": "r²SCAN", "program": "dft", "known_error": "In our tests on 21 metals, its reflectance near 633 nm missed the measured one by 4 percentage points in the median, but by 19 to 28 in copper, TiN and AuAl₂, and in an earlier test by 38 in VN."}, "notes": ["The spectrum is that of independent particles, without local fields or spin–orbit coupling. The free electrons' damping isn't calculated, but taken as 0.1 eV. The transitions between bands are smeared by 0.1 eV, and their lifetimes, which would smooth peaks and dips, are left out.", "A reflectance is a flat surface's at normal incidence, and the colour is that of its mirror reflection in daylight. They and ε are means over polarisations. The film is free-standing and has that mean ε, and the sunlight is AM1.5G. The sphere is far smaller than the wavelength, and a value for a range is a mean over photon energy. The dip is the lowest clear local minimum from 390 to 750 nm, and its place is only rough.", "The lowest plasmon is taken as the first energy at which ε₁ rises through zero with an ε₂ under 2, or under 5 if that zero is sharp. The strongest peak of energy loss can lie far higher. Over 8 eV ε₁ often grazes zero, so the plasmon can be many eV wide, and another zero could have counted. Its energy hasn't been tested against measurement."], "structure": {"cell": {"a": 3.231, "b": 4.301, "c": 7.438}, "sites": [["Zr", "1a", 0, 0, 0], ["Zr", "1b", 0, 0.5, 0.4963], ["Zn", "1c", 0.5, 0, 0.3308], ["Zn", "1c", 0.5, 0, 0.662], ["Zn", "1d", 0.5, 0.5, 0.1673], ["Al", "1d", 0.5, 0.5, 0.8314]], "relaxed_in": "r²SCAN", "starting_structure": "a calculated one from the Alexandria database"}, "values": {"unscreened_plasma_energy_of_free_electrons_eV": 3.58, "least_unscreened_plasma_energy_over_polarisations_eV": 3.09, "polarisation_of_plasmon_and_onset": "along a", "lowest_plasmon_eV": 15.63, "interband_onset_eV": null, "reflectance_percent": {"450 nm": 41, "550 nm": 48, "633 nm": 49, "650 nm": 50}, "permittivity_at_633_nm": {"ε1": 3.2, "ε2": 18}, "dip_in_reflectance": {"wavelength_nm": 400, "reflectance_percent": 38}, "interband_ε2": {"0.5 eV": 34, "0.75 eV": 28, "1 eV": 24, "1.25 eV": 23, "1.5 eV": 20, "2 eV": 17, "3 eV": 11, "5 eV": 11}, "colour_CIELAB": {"L*": 75, "a*": -1, "b*": 7, "C*": 7}, "sunlight_absorbed_by_an_opaque_piece_percent": 49, "daylight_through_a_10_nm_film_percent": 28, "width_of_hyperbolic_range_eV": 0.0, "absorption_of_a_small_sphere_in_water_um2_per_um3": {"400 to 700 nm": 15, "700 to 1350 nm": 5.7}, "mean_interband_ε2_from_800_to_2500_nm": 25}, "ground_state": {"method": "r²SCAN", "program": "dft", "energy_above_hull_meV_per_atom": 12, "magnetic_order": "none"}, "notes_on_the_results": {"notes": ["The free electrons' plasma energy is 3.58 eV (4.4 along a, 3.1 along b and 3.1 along c). The plasmon is given for light polarised along a, where the crystal conducts best. That polarisation's ε₁ first rises through zero at 1.26 eV, but with an ε₂ of 24 that is too damped to count as a plasmon. The lowest zero that is sharp, or has little loss, is the plasmon at 15.63 eV.", "Up to 8 eV, the mean ε₂ of the transitions between bands has a local peak of 17 at 4.5 eV. For light polarised along a, the ε₂ of the transitions between bands is already over 1 at 0.3 eV, the lowest energy that is looked at, so no onset is given. A clear window, in which it stays under 1 just above the plasmon, is looked for only where the plasmon lies under 5 eV.", "At 633 nm, by axis, ε is −1.8 + 19i along a, 6.1 + 17i along b and 5.3 + 17i along c. Depending on the polarisation, it reflects 55% along a, 47% along b and 47% along c, a contrast of 8 points.", "The absorption of a small sphere of it in water has no strong, clear peak between 0.5 and 5 eV, but rises to 48 μm² per μm³ by 5 eV. The sphere's plasmon needs ε₁ near −3.5 and a small ε₂.", "From 1.49 eV to 2.60 eV, ε₁ is negative for one polarisation and positive for another, and that is the widest of several such stretches. But to count as hyperbolic it has to be larger in size than ε₂ in both, and no such range is 0.05 eV wide. Within that stretch it comes nearest at 2.24 eV, where ε is −2.7 + 15i along a, 4.6 + 16i along b and 5.1 + 15i along c."]}, "run_times": {"this_property": ["r²SCAN single point with independent-particle optics (6 atoms, 560 k-points, 42 empty bands, k·p interpolation between the k-points): 21 min on 4 vCPUs (AMD EPYC)."]}}